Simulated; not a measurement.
{"formula": "LiCuCrF6", "space_group": "C2/c", "property": "refractive index and optical absorption", "method": {"name": "r²SCAN+U by independent particles, moved to HSE06's gap, without excitons, local fields, phonons or spin–orbit coupling", "program": "dft", "known_error": "We have no test on magnets, and in our tests on 54 other crystals with direct gaps over 1.2 eV, it missed the refractive index measured below the gap by 3% on average."}, "notes": ["The onsets share the error of HSE06's gap. In our tests on 44 magnetic insulators of 3d metals, HSE06 missed the measured gap, mostly an edge of absorption, by 0.7 eV on average, and was usually too wide.", "The remaining notes are on the crystal's structure and ground state.", "r²SCAN+U can choose the wrong magnetic order, or give one to a crystal that really has none."], "caution": "Some of these results are doubtful; see the notes after them.", "structure": {"cell": {"a": 4.851, "b": 8.791, "c": 8.88, "beta": 91.27}, "sites": [["Li", "4e", 0, 0.3223, 0.25], ["Cu", "4a", 0, 0, 0], ["Cr", "4e", 0, 0.6539, 0.25], ["F", "8f", 0.1732, 0.4951, 0.3698], ["F", "8f", 0.1739, 0.1925, 0.8638], ["F", "8f", 0.1793, 0.1523, 0.3737]], "relaxed_in": "r²SCAN+U (U = 1 eV on Cr)", "starting_structure": "a calculated one from the Alexandria database"}, "values": {"refractive_index_at_long_wavelengths": 1.57, "electronic_permittivity": 2.47, "refractive_index_at_589_nm": 1.6, "refractive_index_at_589_nm_by_polarisation": {"along b": 1.58, "at 35° from c": 1.58, "at 36° from a": 1.63}, "birefringence_at_long_wavelengths": 0.047, "birefringence_at_589_nm": 0.057, "abbe_number": 31, "onset_of_direct_absorption_at_1_per_μm_eV": 3.89, "onset_above_band_gap_eV": 0.09, "onset_of_direct_absorption_at_10_per_μm_eV": 4.02, "direct_absorption_at_589_nm_per_μm": 0, "efficiency_of_an_ideal_solar_cell_0.5_μm_thick_by_direct_absorption_percent": 0.1}, "ground_state": {"method": "r²SCAN+U", "program": "dft", "energy_above_hull_meV_per_atom": 15, "magnetic_order": "ferrimagnetic", "kind_of_order_is_decided_in_this_method": false}, "notes_on_the_results": {"notes": ["Every transition is moved up by 2.90 eV, which makes the least direct gap 3.87 eV, as in HSE06. The band gap in HSE06 is 3.80 eV, and without phonons nothing is absorbed between the two.", "The transition across r²SCAN+U's least direct gap, at Γ, is forbidden or nearly so: its Kane energy 2|p|²/m is under 0.01 eV. No transition at that point up to 3.0 eV higher has a mean Kane energy of 1 eV.", "The polarisations' onsets lie close together: their spread, from where one reaches 1 per μm to where all do, is 0.02 eV.", "Up to 11 eV, the mean ε₂, smoothed by 0.1 eV, has 6 peaks, of which the lowest in energy and the most prominent are 0.89 at 4.1 eV, 1.4 at 4.6 eV, 0.89 at 8.1 eV and 1.9 at 9.9 eV.", "The shift exceeds the gap that it corrects, so the strength of the absorption near the edge is uncertain. Where that absorption is strong, the index is uncertain too, even at long wavelengths. In a magnet one shift for all transitions is crude, and those within an ion's own shell, which colour many such crystals, are missing.", "The remaining notes are on the crystal's structure and ground state.", "The crystal's relaxation began in space group P-31c with 18 atoms in the primitive cell, and didn't keep that symmetry.", "The magnetic order is undecided, since the lowest states are too close to rank with confidence.", "The gap depends on the order: in r²SCAN+U and on the same k-points, another state, with opposed spins and no net moment, has a gap that is 0.18 eV wider.", "The crystal has moments on Cu, which has no U, and in our tests on such compounds the gap in r²SCAN+U was typically a third of HSE06's."]}, "run_times": {"this_property": ["HSE06 single point with band energies (18 atoms, 45 k-points, bands at 7 k-points, spin-polarised): 68 s on 16 vCPUs (Intel Xeon).", "r²SCAN+U single point with independent-particle optics (18 atoms, 245 k-points, 136 bands, k·p interpolation between the k-points, spin-polarised): 59 s on 16 vCPUs (Intel Xeon).", "r²SCAN+U single point with independent-particle optics (18 atoms, 245 k-points, 1 k-point for the optics, 33 empty bands, spin-polarised): 44 s on 16 vCPUs (Intel Xeon).", "Together these used 46 vCPU-minutes."]}}